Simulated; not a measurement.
{"series": "Ions by the loss of F from MF4(OMe2), in the gas", "what_changes": "the central atom, M", "about": "These values are gathered from the members' own records, and the series may have further members that aren't given here. A pair of members is compared in the methods that have both. The methods disagree on it if two put it in opposite orders, each by more than any stated margin, and it's otherwise too close to tell if one is within that margin. Signs are counted likewise. A percentage is null where the mean size is within the margin. Agreement between methods doesn't show that they're right.", "quantities": [{"quantity": "the threshold at 0 K of dissociative attachment, with the electron on what is lost, in eV", "methods_and_checks": ["A threshold is the least energy that an electron has to bring for the parts at rest, with no barrier or resonance calculated, and a negative one means that the step gives out energy. Single points in PySCF, in a triple-zeta basis with diffuse functions (quadruple zeta for CCSD(T)), on ωB97X-D3(BJ) structures, with a shared spin–orbit shift and, unless the value is vertical, zero-point energy. A member may never have been made. Each ion has the lowest form that any start reached. Other isomers weren't searched for, and may lie lower. Thresholds of attachment aren't checked against measurements."], "members": [{"member": "e⁻ + TiF4(OMe2) → TiF3(OMe2) + F⁻", "ωB97M-V": 1.96, "PBE0-D3(BJ)": 2.1, "r²SCAN-D4": 2.64, "B2GP-PLYP-D3(BJ)": 2.06}, {"member": "e⁻ + ZrF4(OMe2) → ZrF3(OMe2) + F⁻", "ωB97M-V": 3.44, "PBE0-D3(BJ)": 3.39, "r²SCAN-D4": 3.47, "B2GP-PLYP-D3(BJ)": 3.43}, {"member": "e⁻ + HfF4(OMe2) → HfF3(OMe2) + F⁻", "ωB97M-V": 3.71, "PBE0-D3(BJ)": 3.63, "r²SCAN-D4": 3.7, "B2GP-PLYP-D3(BJ)": 3.68}, {"member": "e⁻ + GeF4(OMe2) → GeF3(OMe2) + F⁻", "ωB97M-V": 1.86, "PBE0-D3(BJ)": 1.81, "r²SCAN-D4": 1.86, "B2GP-PLYP-D3(BJ)": 1.9}, {"member": "e⁻ + SnF4(OMe2) → SnF3(OMe2) + F⁻", "ωB97M-V": 1.4, "PBE0-D3(BJ)": 1.36, "r²SCAN-D4": 1.43, "B2GP-PLYP-D3(BJ)": 1.38}], "agreement": {"margin": 0.05, "all methods": {"on_each_member's_sign": {"agree": 5, "disagree": 0}, "on_each_pair's_order": {"agree": 10, "disagree": 0}}, "PBE0-D3(BJ) against ωB97M-V": {"on_each_member's_sign": {"agree": 5, "disagree": 0}, "on_each_pair's_order": {"agree": 10, "disagree": 0}, "mean_difference": -0.016, "mean_absolute_difference_as_percent_of_the_mean_size": 2.9, "mean_absolute_difference_in_changes_between_members_as_percent_of_their_mean_size": 7.3}, "r²SCAN-D4 against ωB97M-V": {"on_each_member's_sign": {"agree": 5, "disagree": 0}, "on_each_pair's_order": {"agree": 10, "disagree": 0}, "mean_difference": 0.146, "mean_absolute_difference_as_percent_of_the_mean_size": 6.1, "mean_absolute_difference_in_changes_between_members_as_percent_of_their_mean_size": 22.7}, "B2GP-PLYP-D3(BJ) against ωB97M-V": {"on_each_member's_sign": {"agree": 5, "disagree": 0}, "on_each_pair's_order": {"agree": 10, "disagree": 0}, "mean_difference": 0.016, "mean_absolute_difference_as_percent_of_the_mean_size": 1.6, "mean_absolute_difference_in_changes_between_members_as_percent_of_their_mean_size": 5.2}}}, {"quantity": "the threshold at 0 K of dissociative ionisation, in eV", "methods_and_checks": ["A threshold is the least energy that an electron has to bring for the parts at rest, with no barrier or resonance calculated, and a negative one means that the step gives out energy. Single points in PySCF, in a triple-zeta basis with diffuse functions (quadruple zeta for CCSD(T)), on ωB97X-D3(BJ) structures, with a shared spin–orbit shift and, unless the value is vertical, zero-point energy. A member may never have been made. Each ion has the lowest form that any start reached. Other isomers weren't searched for, and may lie lower. The check that follows covers only the members that are marked as within it. On 16 measured thresholds of dissociative ionisation (of halomethanes, three hydrides and three carbonyls), ωB97M-V is off by a mean of 0.25 eV (2.1%), which passes the limit of 3% that was set beforehand, as do its trends."], "members": [{"member": "e⁻ + TiF4(OMe2) → TiF3(OMe2)⁺ + F + 2 e⁻", "ωB97M-V": 12.39, "PBE0-D3(BJ)": 12.24, "r²SCAN-D4": 12.42, "B2GP-PLYP-D3(BJ)": 12.32}, {"member": "e⁻ + ZrF4(OMe2) → ZrF3(OMe2)⁺ + F + 2 e⁻", "ωB97M-V": 12.51, "PBE0-D3(BJ)": 12.34, "r²SCAN-D4": 12.5, "B2GP-PLYP-D3(BJ)": 12.47}, {"member": "e⁻ + HfF4(OMe2) → HfF3(OMe2)⁺ + F + 2 e⁻", "ωB97M-V": 12.61, "PBE0-D3(BJ)": 12.45, "r²SCAN-D4": 12.62, "B2GP-PLYP-D3(BJ)": 12.58}, {"member": "e⁻ + GeF4(OMe2) → GeF3(OMe2)⁺ + F + 2 e⁻", "ωB97M-V": 12.22, "PBE0-D3(BJ)": 12.1, "r²SCAN-D4": 12.28, "B2GP-PLYP-D3(BJ)": 12.15}, {"member": "e⁻ + SnF4(OMe2) → SnF3(OMe2)⁺ + F + 2 e⁻", "ωB97M-V": 12.46, "PBE0-D3(BJ)": 12.32, "r²SCAN-D4": 12.52, "B2GP-PLYP-D3(BJ)": 12.41}], "agreement": {"margin": 0.05, "all methods": {"on_each_member's_sign": {"agree": 5, "disagree": 0}, "on_each_pair's_order": {"agree": 9, "disagree": 0, "too_close_to_tell": 1}}, "PBE0-D3(BJ) against ωB97M-V": {"on_each_member's_sign": {"agree": 5, "disagree": 0}, "on_each_pair's_order": {"agree": 9, "disagree": 0, "too_close_to_tell": 1}, "mean_difference": -0.148, "mean_absolute_difference_as_percent_of_the_mean_size": 1.2, "mean_absolute_difference_in_changes_between_members_as_percent_of_their_mean_size": 13.3}, "r²SCAN-D4 against ωB97M-V": {"on_each_member's_sign": {"agree": 5, "disagree": 0}, "on_each_pair's_order": {"agree": 9, "disagree": 0, "too_close_to_tell": 1}, "mean_difference": 0.03, "mean_absolute_difference_as_percent_of_the_mean_size": 0.3, "mean_absolute_difference_in_changes_between_members_as_percent_of_their_mean_size": 21.1}, "B2GP-PLYP-D3(BJ) against ωB97M-V": {"on_each_member's_sign": {"agree": 5, "disagree": 0}, "on_each_pair's_order": {"agree": 9, "disagree": 0, "too_close_to_tell": 1}, "mean_difference": -0.052, "mean_absolute_difference_as_percent_of_the_mean_size": 0.4, "mean_absolute_difference_in_changes_between_members_as_percent_of_their_mean_size": 12.2}}}, {"quantity": "the threshold at 0 K of dissociative attachment, with the electron on what remains, in eV", "methods_and_checks": ["A threshold is the least energy that an electron has to bring for the parts at rest, with no barrier or resonance calculated, and a negative one means that the step gives out energy. Single points in PySCF, in a triple-zeta basis with diffuse functions (quadruple zeta for CCSD(T)), on ωB97X-D3(BJ) structures, with a shared spin–orbit shift and, unless the value is vertical, zero-point energy. A member may never have been made. Each ion has the lowest form that any start reached. Other isomers weren't searched for, and may lie lower. Thresholds of attachment aren't checked against measurements."], "members": [{"member": "e⁻ + TiF4(OMe2) → TiF3(OMe2)⁻ (as loosely held pieces) + F", "note": "TiF3(OMe2)⁻ has 1 stretched or broken Ti–O bond (4.72 Å). Without the long bond, its pieces are TiF3 (Hirshfeld charge -0.92) and C2H6O (Hirshfeld charge -0.08). So this value isn't comparable with an intact ion's. The methods disagree on the spin of TiF3(OMe2)⁻: the triplet is lower in PBE0-D3(BJ) and B2GP-PLYP-D3(BJ), by up to 0.05 eV. The relaxed TiF3(OMe2)⁻ is taken as the singlet in every method.", "ωB97M-V": 4.92, "PBE0-D3(BJ)": 5.04, "r²SCAN-D4": 5.57, "B2GP-PLYP-D3(BJ)": 5.26}, {"member": "e⁻ + ZrF4(OMe2) → ZrF3(OMe2)⁻ + F", "ωB97M-V": 6.32, "PBE0-D3(BJ)": 6.26, "r²SCAN-D4": 6.42, "B2GP-PLYP-D3(BJ)": 6.31}, {"member": "e⁻ + HfF4(OMe2) → HfF3(OMe2)⁻ + F", "ωB97M-V": 6.44, "PBE0-D3(BJ)": 6.33, "r²SCAN-D4": 6.53, "B2GP-PLYP-D3(BJ)": 6.43}, {"member": "e⁻ + GeF4(OMe2) → GeF3(OMe2)⁻ (as loosely held pieces) + F", "note": "GeF3(OMe2)⁻ has 1 stretched or broken Ge–O bond (4.84 Å). Without the long bond, its pieces are GeF3 (Hirshfeld charge -0.89) and C2H6O (Hirshfeld charge -0.10). So this value isn't comparable with an intact ion's.", "ωB97M-V": 1.55, "PBE0-D3(BJ)": 1.53, "r²SCAN-D4": 1.73, "B2GP-PLYP-D3(BJ)": 1.71}, {"member": "e⁻ + SnF4(OMe2) → SnF3(OMe2)⁻ (as loosely held pieces) + F", "note": "SnF3(OMe2)⁻ has 1 stretched or broken Sn–O bond (4.89 Å). Without the long bond, its pieces are SnF3 (Hirshfeld charge -0.89) and C2H6O (Hirshfeld charge -0.11). So this value isn't comparable with an intact ion's.", "ωB97M-V": 0.96, "PBE0-D3(BJ)": 0.87, "r²SCAN-D4": 1.09, "B2GP-PLYP-D3(BJ)": 0.93}], "agreement": {"margin": 0.05, "all methods": {"on_each_member's_sign": {"agree": 5, "disagree": 0}, "on_each_pair's_order": {"agree": 10, "disagree": 0}}, "PBE0-D3(BJ) against ωB97M-V": {"on_each_member's_sign": {"agree": 5, "disagree": 0}, "on_each_pair's_order": {"agree": 10, "disagree": 0}, "mean_difference": -0.032, "mean_absolute_difference_as_percent_of_the_mean_size": 2.0, "mean_absolute_difference_in_changes_between_members_as_percent_of_their_mean_size": 3.4}, "r²SCAN-D4 against ωB97M-V": {"on_each_member's_sign": {"agree": 5, "disagree": 0}, "on_each_pair's_order": {"agree": 10, "disagree": 0}, "mean_difference": 0.23, "mean_absolute_difference_as_percent_of_the_mean_size": 5.7, "mean_absolute_difference_in_changes_between_members_as_percent_of_their_mean_size": 7.6}, "B2GP-PLYP-D3(BJ) against ωB97M-V": {"on_each_member's_sign": {"agree": 5, "disagree": 0}, "on_each_pair's_order": {"agree": 10, "disagree": 0}, "mean_difference": 0.09, "mean_absolute_difference_as_percent_of_the_mean_size": 2.7, "mean_absolute_difference_in_changes_between_members_as_percent_of_their_mean_size": 5.8}}}]}